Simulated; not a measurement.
{"material": "amorphous SiO₂/largely crystalline HfO₂ with an oxide layer of 75% Eu and 25% Pr", "family": "dipole layers between amorphous silica and largely crystalline hafnia", "design": {"dopant": "Eu", "codopant": "Pr", "share": 25}, "added_cations_1e14_per_cm2": {"Eu": 5.44, "Pr": 1.81}, "method": "Learned potentials made this structure. NEP89 quenched the two films, and PET-MAD relaxed them, and then, with every mass set to 25 u, melted the middle of the stack at 5000 K, held it at 3200 K for 4.5 ps, cooled it to 1400 K in 9 ps and then to 100 K, and relaxed it. r²SCAN in VASP at 420 eV (PAW, Γ point, dipole correction) then relaxed it for up to 12 steps, towards 0.12 eV/Å. Atoms tagged 0 stayed where the potentials put them, and those tagged 2 moved as one body. A threshold shift is the vacuum step of a blank, which is the same stack with a layer of HfO₂, less this stack's. The learned potential is poor for open 4f shells, so it melted Y in place of Eu, and only the DFT relaxation tells the two apart. There Eu is trivalent, with its 4f electrons held in the core, so their levels are left out of the gap. The learned potential is poor for open 4f shells, so it melted La in place of Pr, and only the DFT relaxation tells the two apart. There Pr is trivalent, with its 4f electrons held in the core, so their levels are left out of the gap. Our DFT code has no PAW file of Eu, Gd or Yb with 4f in the core, so VASP calculated these cells. The undoped ones are our DFT code's.", "check_against_measurements": "This method missed its check: for six elements, differences between mean shifts were 0.32 V off, where 0.25 was allowed and predicting no change gives 0.44. That supports a large change's direction, and not its size. The other quantities are unchecked. No measured shift was compared for Eu. No measured shift was compared for Pr.", "limits": "There is no silicon channel, gate metal or fixed charge, and the layer was put at the interface by hand. The potentials have no explicit long-range electrostatics. PET-MAD's energies favour large dipoles more than r²SCAN's do, so it probably exaggerates differences between layers. The slab's free faces can set its gap. The melt's height is fixed by an assumed volume for each oxide, which the added thickness mostly repeats.", "note": "This is one small glass. Its step scatters from glass to glass by 0.6 to 1.2 V, depending on the layer, so only the mean of many is a prediction. A state's shares are of its weight inside VASP's PAW spheres, and another division would give other shares.", "caution": "Some of these results are doubtful; see the notes after them.", "zero_of_the_shifts": "The blank only adds HfO₂ to HfO₂, which should shift nothing, yet its vacuum step lies 0.26 ± 0.05 V from that of the stack with no layer, for an unknown cause. So the zero of these shifts is unsure by about that much, and those from the blank were mostly more negative than the measured ones.", "threshold_shift_of_all_cells_V": {"mean": -0.383, "standard_error": 0.066, "cells": 128, "mean_from_the_stack_with_no_layer": -0.118}, "r2SCAN": {"vacuum_step_hafnia_less_silica_eV": -1.642, "slab_gap_eV": 4.453, "highest_filled_state_shares": {"Si": 0.01, "O": 0.96, "Hf": 0.0, "Pr": 0.03, "Eu": 0.0}, "lowest_empty_state_shares": {"Si": 0.0, "O": 0.16, "Hf": 0.83, "Pr": 0.0, "Eu": 0.02}, "threshold_shift_V": 0.036, "largest_force_left_eV_per_angstrom": 0.357, "dopants": {"Eu": {"effective_coordination_number": 5.67, "oxygen_bond_angstrom": 2.338, "share_of_its_oxygens_on_Si": 0.61, "share_of_its_oxygens_on_Hf": 0.46}, "Pr": {"effective_coordination_number": 4.95, "oxygen_bond_angstrom": 2.35, "share_of_its_oxygens_on_Si": 0.73, "share_of_its_oxygens_on_Hf": 0.18}}, "Si_O_Si_bridges": 38, "oxygens_on_one_Si": 21, "O_O_bonds": 0}, "structure_from_the_learned_potentials": {"cell_angstrom": [10.5, 10.5, 29.0], "elements": "Si Si O O Si O O Si O Si Si Si O O O O Si Si O O O O Si O O O O O Si O Si O O O O O Si O Si O Si O O O O O O O O O Si O Si Si Si Si O Si O O O O O Si Si O O O O O O Si O Hf O Hf O O O O O O O O O Hf O Hf Hf O O O O O O Hf Hf O Hf Hf O O O O O O Hf Hf O Hf Hf Hf O O Hf O Hf O O Hf O Hf O O Hf Hf O Hf O O O O O O Hf O O O O Hf O Hf O O O Pr Eu Eu Eu O Eu Pr O O O O O Eu O O O Eu O O", "tags": "01100001000110100010110101011010010101101011100000010111000111101101010122212111112121121221121211112112222111212221222222221211222111221122111111111111111111111111", "positions_angstrom": [[4.136, 7.156, 6.232], [7.477, 9.324, 16.344], [7.653, 2.593, 11.01], [8.192, 3.64, 8.551], [0.783, 10.255, 5.884], [3.46, 0.611, 8.916], [5.888, 6.121, 8.451], [5.488, 7.886, 11.794], [10.328, 5.417, 7.829], [1.398, 2.364, 6.378], [1.23, 7.497, 5.804], [6.346, 4.147, 14.374], [2.142, 6.884, 12.316], [1.045, 3.868, 5.954], [2.692, 2.736, 10.054], [9.166, 0.664, 8.75], [3.33, 0.616, 7.309], [4.938, 7.411, 8.848], [7.061, 8.017, 11.493], [4.761, 0.127, 6.77], [9.858, 2.346, 18.211], [0.753, 1.119, 15.957], [5.347, 4.935, 7.429], [3.097, 0.645, 11.661], [4.253, 4.158, 8.338], [5.238, 3.329, 10.483], [7.31, 9.97, 6.985], [1.141, 6.36, 9.928], [1.627, 7.795, 13.548], [4.71, 5.647, 6.113], [8.584, 3.564, 10.09], [0.608, 2.029, 7.759], [0.932, 1.259, 5.249], [1.063, 0.69, 10.027], [3.703, 7.352, 7.791], [3.249, 5.093, 10.716], [5.804, 9.42, 7.054], [5.698, 1.447, 12.33], [6.163, 2.8, 11.678], [8.168, 1.87, 6.604], [10.476, 1.51, 9.159], [9.794, 10.191, 6.481], [6.98, 8.85, 14.667], [5.328, 7.006, 13.157], [0.853, 4.666, 12.025], [0.265, 6.257, 5.36], [1.03, 7.616, 7.433], [5.348, 8.243, 5.986], [2.071, 10.156, 6.903], [5.714, 8.797, 8.557], [7.937, 3.423, 6.977], [10.015, 2.713, 10.177], [8.584, 0.428, 7.228], [2.629, 1.13, 10.21], [3.853, 3.856, 9.884], [1.831, 5.672, 11.254], [6.418, 3.913, 6.8], [10.377, 4.962, 6.267], [2.784, 7.264, 5.376], [4.674, 7.395, 10.444], [8.775, 4.871, 10.97], [2.297, 7.367, 14.995], [10.164, 3.366, 14.972], [0.256, 6.779, 8.598], [3.56, 10.142, 12.852], [0.021, 8.095, 13.488], [2.973, 2.084, 6.68], [9.531, 7.567, 9.26], [0.846, 8.879, 5.033], [6.248, 3.998, 12.766], [8.918, 4.305, 6.022], [1.097, 2.516, 15.074], [3.605, 0.356, 23.903], [10.225, 7.353, 22.439], [6.091, 2.104, 22.139], [8.532, 5.645, 19.801], [6.089, 5.603, 22.146], [4.743, 7.254, 20.115], [7.454, 7.452, 19.689], [7.437, 3.838, 20.161], [7.118, 5.403, 18.23], [4.607, 5.373, 18.177], [0.84, 9.102, 22.147], [2.189, 7.364, 20.048], [0.837, 5.604, 22.152], [6.276, 6.914, 14.894], [7.231, 2.182, 18.198], [2.312, 2.104, 23.531], [6.039, 0.431, 18.588], [8.854, 3.852, 23.908], [8.814, 2.109, 21.944], [7.238, 7.696, 16.745], [2.259, 0.251, 19.836], [3.567, 2.111, 21.947], [9.941, 0.414, 20.195], [10.225, 3.854, 22.436], [3.279, 2.061, 19.814], [4.722, 2.098, 18.372], [0.754, 3.895, 18.709], [8.606, 2.102, 19.86], [6.09, 9.103, 22.144], [9.949, 7.331, 20.315], [9.972, 3.855, 20.302], [3.566, 9.102, 21.95], [3.603, 3.853, 23.906], [8.812, 5.603, 21.951], [2.311, 5.602, 23.536], [3.414, 9.094, 19.758], [4.72, 0.308, 20.263], [8.672, 9.186, 19.778], [2.311, 9.102, 23.534], [0.724, 7.317, 18.678], [8.854, 0.356, 23.898], [8.852, 7.353, 23.909], [7.56, 9.102, 23.532], [9.992, 5.633, 18.376], [10.228, 0.354, 22.431], [6.412, 3.852, 23.957], [3.562, 5.603, 21.949], [7.562, 2.104, 23.528], [3.602, 7.353, 23.904], [4.978, 0.354, 22.433], [6.415, 0.355, 23.957], [1.162, 3.852, 23.963], [3.343, 5.604, 19.824], [7.56, 5.602, 23.534], [7.633, 9.679, 18.065], [5.98, 3.777, 18.751], [1.165, 0.354, 23.957], [1.162, 7.356, 23.967], [6.412, 7.354, 23.96], [2.162, 9.35, 13.261], [7.395, 0.422, 20.127], [4.86, 9.149, 18.249], [4.974, 3.853, 22.432], [8.814, 9.1, 21.949], [4.701, 3.885, 20.309], [2.176, 3.943, 20.15], [0.84, 2.105, 22.144], [4.975, 7.351, 22.433], [8.887, 10.08, 15.9], [5.944, 7.11, 18.284], [1.992, 5.6, 18.076], [10.121, 8.944, 18.347], [6.218, 0.017, 16.363], [9.067, 7.098, 11.384], [10.013, 3.107, 12.692], [6.416, 0.482, 14.028], [3.716, 9.11, 16.181], [8.777, 1.172, 13.656], [3.221, 5.42, 16.065], [8.597, 2.069, 16.129], [2.23, 8.873, 17.865], [4.767, 7.255, 16.306], [6.637, 2.691, 15.026], [7.484, 5.322, 14.611], [2.211, 3.544, 15.595], [10.364, 10.334, 14.19], [4.786, 9.305, 12.207], [1.094, 1.831, 13.565], [1.947, 2.304, 18.303], [0.754, 0.406, 18.224], [5.079, 4.918, 15.063], [4.111, 0.026, 14.346]]}, "structure_after_r2SCAN": {"cell_angstrom": [10.5, 10.5, 29.0], "elements": "Si Si O O Si O O Si O Si Si Si O O O O Si Si O O O O Si O O O O O Si O Si O O O O O Si O Si O Si O O O O O O O O O Si O Si Si Si Si O Si O O O O O Si Si O O O O O O Si O Hf O Hf O O O O O O O O O Hf O Hf Hf O O O O O O Hf Hf O Hf Hf O O O O O O Hf Hf O Hf Hf Hf O O Hf O Hf O O Hf O Hf O O Hf Hf O Hf O O O O O O Hf O O O O Hf O Hf O O O Pr Eu Eu Eu O Eu Pr O O O O O Eu O O O Eu O O", "tags": "01100001000110100010110101011010010101101011100000010111000111101101010122212111112121121221121211112112222111212221222222221211222111221122111111111111111111111111", "positions_angstrom": [[4.136, 7.156, 6.232], [7.906, 9.325, 16.009], [7.593, 2.58, 10.929], [8.192, 3.64, 8.551], [0.783, 10.255, 5.884], [3.46, 0.611, 8.916], [5.888, 6.121, 8.451], [5.587, 7.81, 11.762], [10.328, 5.417, 7.829], [1.398, 2.364, 6.378], [1.23, 7.497, 5.804], [6.737, 4.17, 14.072], [2.536, 7.087, 12.096], [1.045, 3.868, 5.954], [2.578, 2.731, 9.992], [9.166, 0.664, 8.75], [3.33, 0.616, 7.309], [4.938, 7.411, 8.848], [7.177, 7.798, 11.531], [4.761, 0.127, 6.77], [10.244, 2.372, 17.886], [1.137, 1.172, 15.578], [5.347, 4.935, 7.429], [3.151, 0.611, 11.588], [4.253, 4.158, 8.338], [5.131, 3.149, 10.352], [7.31, 9.97, 6.985], [1.293, 6.422, 9.82], [1.974, 7.858, 13.391], [4.71, 5.647, 6.113], [8.584, 3.534, 10.074], [0.608, 2.029, 7.759], [0.932, 1.259, 5.249], [1.05, 0.643, 10.019], [3.703, 7.352, 7.791], [3.282, 5.026, 10.739], [5.804, 9.42, 7.054], [5.668, 1.333, 12.147], [6.084, 2.722, 11.537], [8.168, 1.87, 6.604], [10.478, 1.502, 9.156], [9.794, 10.191, 6.481], [7.401, 8.813, 14.34], [5.324, 7.022, 13.181], [0.832, 5.132, 12.069], [0.265, 6.257, 5.36], [1.03, 7.616, 7.433], [5.348, 8.243, 5.986], [2.071, 10.156, 6.903], [5.714, 8.797, 8.557], [7.937, 3.423, 6.977], [10.027, 2.711, 10.166], [8.584, 0.428, 7.228], [2.608, 1.124, 10.179], [3.785, 3.807, 9.832], [1.97, 5.85, 11.182], [6.418, 3.913, 6.8], [10.377, 4.962, 6.267], [2.784, 7.264, 5.376], [4.726, 7.345, 10.443], [8.821, 4.812, 10.983], [2.527, 7.288, 14.821], [10.506, 3.455, 14.935], [0.256, 6.779, 8.598], [3.947, 10.305, 12.746], [0.386, 8.194, 13.177], [2.973, 2.084, 6.68], [9.549, 7.521, 9.32], [0.846, 8.879, 5.033], [6.047, 3.924, 12.627], [8.918, 4.305, 6.022], [1.445, 2.613, 14.773], [3.976, 0.392, 23.505], [10.596, 7.39, 22.042], [6.462, 2.14, 21.742], [8.911, 5.684, 19.414], [6.46, 5.639, 21.749], [5.113, 7.303, 19.757], [7.84, 7.502, 19.313], [7.816, 3.871, 19.769], [7.486, 5.46, 17.888], [4.982, 5.428, 17.863], [1.211, 9.138, 21.749], [2.569, 7.397, 19.679], [1.208, 5.64, 21.755], [6.684, 6.924, 14.624], [7.61, 2.216, 17.838], [2.683, 2.141, 23.134], [6.423, 0.46, 18.217], [9.224, 3.889, 23.51], [9.185, 2.145, 21.546], [7.644, 7.71, 16.428], [2.681, 0.306, 19.48], [3.938, 2.147, 21.55], [10.313, 0.435, 19.828], [10.596, 3.89, 22.038], [3.675, 2.112, 19.428], [5.123, 2.133, 18.006], [1.127, 3.924, 18.352], [8.972, 2.131, 19.494], [6.461, 9.139, 21.746], [10.329, 7.352, 19.942], [10.344, 3.891, 19.928], [3.936, 9.138, 21.553], [3.974, 3.889, 23.508], [9.182, 5.639, 21.553], [2.682, 5.638, 23.138], [3.8, 9.136, 19.387], [5.115, 0.346, 19.884], [9.055, 9.206, 19.408], [2.682, 9.138, 23.137], [1.105, 7.334, 18.315], [9.225, 0.392, 23.5], [9.223, 7.39, 23.512], [7.931, 9.138, 23.134], [10.365, 5.66, 18.018], [10.599, 0.39, 22.033], [6.783, 3.888, 23.559], [3.933, 5.639, 21.552], [7.933, 2.141, 23.13], [3.973, 7.389, 23.506], [5.349, 0.39, 22.035], [6.786, 0.392, 23.559], [1.533, 3.888, 23.565], [3.7, 5.641, 19.468], [7.931, 5.638, 23.136], [8.063, 9.739, 17.705], [6.363, 3.824, 18.376], [1.536, 0.391, 23.56], [1.533, 7.392, 23.569], [6.783, 7.39, 23.562], [2.644, 9.404, 13.419], [7.774, 0.453, 19.749], [5.253, 9.191, 17.895], [5.345, 3.889, 22.034], [9.185, 9.136, 21.551], [5.083, 3.912, 19.925], [2.55, 3.981, 19.79], [1.211, 2.142, 21.746], [5.346, 7.388, 22.036], [9.307, 10.075, 15.517], [6.296, 7.154, 17.953], [2.362, 5.619, 17.745], [10.477, 8.922, 17.982], [6.675, 0.044, 16.016], [9.268, 7.008, 11.468], [10.028, 3.405, 12.668], [6.91, 0.483, 13.693], [3.993, 9.122, 15.758], [9.086, 1.256, 13.311], [3.622, 5.443, 15.754], [9.007, 1.949, 15.907], [2.603, 8.909, 17.563], [5.186, 7.304, 16.015], [7.238, 2.756, 14.653], [7.88, 5.368, 13.898], [2.648, 3.552, 15.23], [10.773, 10.469, 13.743], [5.036, 9.318, 12.085], [1.318, 2.1, 13.216], [2.353, 2.372, 17.929], [1.158, 0.402, 17.866], [5.74, 4.934, 15.107], [4.533, 0.25, 14.192]]}, "notes_on_the_results": {"known_limit": "Where our DFT code holds a lanthanide's 4f shell in the core, it uses pslibrary's PAW files with an added f projector. That projector was set by agreement with VASP, so a repeat in VASP isn't wholly independent. "}, "run_times": ["melt and quench of 2 cells with the learned potential PET-MAD, 64 runs (164 atoms): 2,054 to 5,279 s each on 4 vCPUs (AMD EPYC, Intel Xeon).", "r²SCAN relaxation in VASP, 128 runs (164 atoms): 1,186 to 5,922 s each on 16 vCPUs (AMD EPYC, Intel Xeon).", "HSE06 single point in VASP, 4 runs (164 atoms): 1,214 to 2,394 s each on 16 vCPUs (AMD EPYC)."]}